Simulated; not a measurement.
{"formula": "Cu6Zn2Sn", "space_group": "C2/m", "property": "optical response and colour of a metal", "method": {"name": "r²SCAN", "program": "dft", "known_error": "In our tests on 21 metals, its reflectance near 633 nm missed the measured one by 4 percentage points in the median, but by 19 to 28 in copper, TiN and AuAl₂, and in an earlier test by 38 in VN."}, "notes": ["The spectrum is that of independent particles, without local fields or spin–orbit coupling. The free electrons' damping isn't calculated, but taken as 0.1 eV. The transitions between bands are smeared by 0.1 eV, and their lifetimes, which would smooth peaks and dips, are left out.", "A reflectance is a flat surface's at normal incidence, and the colour is that of its mirror reflection in daylight. They and ε are means over polarisations. The film is free-standing and has that mean ε, and the sunlight is AM1.5G. The sphere is far smaller than the wavelength, and a value for a range is a mean over photon energy.", "r²SCAN puts the filled d bands of Cu too high, so any transitions from them begin too low, in a true metal by some tenths of an eV.", "The lowest plasmon is taken as the first energy at which ε₁ rises through zero with an ε₂ under 2, or under 5 if that zero is sharp. The strongest peak of energy loss can lie far higher. Over 8 eV ε₁ often grazes zero, so the plasmon can be many eV wide, and another zero could have counted. Its energy hasn't been tested against measurement.", "The remaining notes are on the crystal's structure and ground state.", "r²SCAN puts grey tin, the reference for Sn, about 0.1 eV per atom too far below white tin, the metal (against the real difference in Mehl et al., arXiv:2010.07168). So a metal's formation energy can be about 0.1 eV too high for each Sn atom, as our fit to measured intermetallics also finds, with a wide scatter. That changes its energy above the hull only where elemental Sn is a competing phase."], "values": {"unscreened_plasma_energy_of_free_electrons_eV": 7.88, "least_unscreened_plasma_energy_over_polarisations_eV": 7.44, "polarisation_of_plasmon_and_onset": "none, as they are those of the mean ε", "lowest_plasmon_eV": 12.59, "interband_onset_eV": null, "reflectance_percent": {"450 nm": 63, "550 nm": 69, "633 nm": 74, "650 nm": 75}, "permittivity_at_633_nm": {"ε1": -16, "ε2": 15}, "interband_ε2": {"0.5 eV": 61, "0.75 eV": 26, "1 eV": 29, "1.25 eV": 23, "1.5 eV": 18, "2 eV": 14, "3 eV": 8.8, "5 eV": 7.0}, "plasmonic_quality_−ε1/ε2_at_633_nm": 1.1, "colour_CIELAB": {"L*": 87, "a*": 1, "b*": 5, "C*": 5}, "sunlight_absorbed_by_an_opaque_piece_percent": 23, "daylight_through_a_10_nm_film_percent": 27, "width_of_hyperbolic_range_eV": 0.0, "absorption_of_a_small_sphere_in_water_um2_per_um3": {"400 to 700 nm": 18, "700 to 1350 nm": 2.7}, "mean_interband_ε2_from_800_to_2500_nm": 27}, "structure": {"cell": {"a": 8.143, "b": 3.769, "c": 8.065, "beta": 106.19}, "sites": [["Cu", "4i", 0.0036, 0, 0.345], ["Cu", "4i", 0.3355, 0, 0.1317], ["Cu", "4i", 0.3385, 0, 0.4469], ["Zn", "4i", 0.3207, 0, 0.7469], ["Sn", "2a", 0, 0, 0]], "relaxed_in": "r²SCAN", "starting_structure": "a calculated one from the Alexandria database"}, "ground_state": {"method": "r²SCAN", "program": "dft", "energy_above_hull_meV_per_atom": 79, "magnetic_order": "none"}, "notes_on_the_results": {"notes": ["The free electrons' plasma energy is 7.88 eV (8.2 at 4° from c, 8.0 along b and 7.4 nearly perpendicular to the bc plane). With the transitions between bands, the lowest plasmon lies at 12.59 eV, where the mean ε₁ rises through zero and ε₂, with the free electrons' part, is 1.3.", "The mean ε₂ of the transitions between bands is already over 1 at 0.3 eV, the lowest energy that is looked at, so no onset is given. A clear window, in which it stays under 1 just above the plasmon, is looked for only where the plasmon lies under 5 eV.", "At 633 nm, depending on the polarisation, the reflectance runs from 73 to 76%, a contrast of 3 points.", "The absorption of a small sphere of it in water has no strong, clear peak between 0.5 and 5 eV, but rises to 76 μm² per μm³ by 5 eV. The sphere's plasmon needs ε₁ near −3.5 and a small ε₂."]}, "run_times": {"this_property": ["r²SCAN single point with independent-particle optics (9 atoms, 576 k-points, 288-point k-mesh for the optics, 116 bands, k·p interpolation between the k-points): 2.1 min on 4 vCPUs (AMD EPYC)."]}}